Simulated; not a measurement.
{"step": "CH2OH* → HCHO* + H*", "face": "Al₃Ta(110)", "about": "Part of a network of reactions for the thermal atomic layer deposition of Al3Ta on itself. The slab was cut from the crystal at rev-vdW-DF2's lattice (a = 3.846, c = 8.550 Å), and is 8.1 Å thick, with its lowest 57% of atoms held and Al outermost. In rev-vdW-DF2 it had the lowest surface energy of 23 endings of 9 low-index faces that aren't polar, each in its smallest cell, at chemical potentials midway between those of the film's equilibria with its two neighbouring solids. In rev-vdW-DF2's tests of this slab with Cl, CO and an adatom, a finer k-mesh than the energies' moved an energy of adsorption by up to 0.01 eV (0.7%), a wider cell (where the site was the same) by 0.01 eV (0.6%), and more held layers by 0.04 eV (2.3%), where the percentages are of those energies' mean size.", "method": "Plane-wave PAW DFT in our DFT code. rev-vdW-DF2 made the structures and vibrations, from starts that learned potentials proposed, and r²SCAN+rVV10, optB88-vdW and RPBE are single points on those structures. optB88-vdW is close kin to rev-vdW-DF2, so their agreement shows little, and RPBE has no dispersion, so it binds large fragments too weakly. A star marks what is adsorbed. Each fragment is alone in its cell on a clean face, where a film that grows is crowded and rough. Energies are electronic, with no zero-point energy unless they say so. The slab is Al66Ta18, with its lowest 48 atoms held, in a cell of 1.40 nm² by 25 Å, with a dipole correction. Its k-mesh is 2×2 shifted for structures and 3×3 for energies, which are extrapolated from a Gaussian smearing of 0.2 eV. Each energy had a search for lower electronic states. rev-vdW-DF2's also tested for a magnet, and the other methods have spin only where it found one. Wavenumbers are with the slab held still, so by the reduced mass the stretch of a bond to one of its atoms is too low, by up to about half where that atom is much the lighter. Reactants and products are each at their lowest found, and apart, from runs that aren't among those timed here. Atoms count as bonded within 1.22 times the sum of their covalent radii plus 0.1 Å, and hollows of different stacking aren't told apart.", "search": "The learned potential PET-MAD began 18 scans and 40 guesses with the bonds half made, and refined the lowest, which it also tried at 24 other places. Another learned potential climbed from 32 copies of the lowest tops. DFT tried 2 of the lowest paths, and a lower one may exist. Moves between sites and conformers are taken to be faster than the step. One calculator jumped between all these structures, which is the likely cause of any warning on its trajectory's energy.", "known_errors": ["Against 15 barriers of small molecules on Ru, Rh, Ir and NiAl, derived from measurements (three are those of functionals that match molecular beams, one of them RPBE), the mean absolute error was 0.41 eV (46% of the mean size) in rev-vdW-DF2, 0.50 (55%) in r²SCAN+rVV10, 0.35 (39%) in optB88-vdW and 0.16 (18%) in RPBE. On average rev-vdW-DF2 put the 7 from the gas 0.56 eV (77%) too low, the 5 splittings on the surface 0.29 eV (31%) too low and the 3 recombinations 0.28 eV (22%) too high. In rev-vdW-DF2, 29 differences between them of over 0.2 eV (0.87 on average) were 58% off, and 86% had the right sign. So rev-vdW-DF2 missed our pass mark (0.2 eV and 25%, with differences under 50% off and 85% right in sign). RPBE met it. Trends between faces are barely tested. No measured case had a halogen, a precursor or a large ligand, or was on Mo or a silicide.", "A random 162 steps were searched again on PET-MAD alone, about three times as hard and from another seed. In rev-vdW-DF2 its top was over 0.1 eV lower (about 14% of a typical barrier) in 24, and that much higher in 11. Only 10 of the lower ones were converged saddles that lead to the products, and those were at most 0.5 eV lower.", "As a test of the program alone, VASP made r²SCAN+rVV10 single points on the same structures for 1099 steps of smaller fragments without spin. Its barriers differed from our DFT code's by a mean 0.004 eV (0.6% of their mean size), and by at most 0.03."], "outcome": "The top is a saddle that was converged on DFT's forces, with a negative curvature along its mode. DFT relaxations from its two sides gave the structures before and after it. Those could stop at 0.05 eV/Å, so either may be a shelf and no true minimum.", "top_above_the_reactants_eV": {"rev-vdW-DF2": 0.59, "r²SCAN+rVV10": 0.68, "optB88-vdW": 0.62, "RPBE": 0.67, "range": "0.09 eV, 14% of their mean size (0.09 eV without RPBE)"}, "reaction_energy_eV": {"rev-vdW-DF2": 0.01, "r²SCAN+rVV10": 0.08, "optB88-vdW": -0.02, "RPBE": 0.29, "range": "0.31 eV, of values near zero (0.10 eV without RPBE)", "signs": "too near zero to tell"}, "rates": {"about": "By transition-state theory, at kT/h over the highest in free energy of the top and the two sides, with no tunnelling, diffusion or count of equivalent paths. Where two fragments meet, a constant is per site, and is to be multiplied by both coverages. The adsorbate's atoms vibrate harmonically on a rigid slab, with imaginary modes and those under 50 cm⁻¹ raised to that, which understates the entropy of what is loosely bound.", "°C": [200, 300, 400], "forward": {"rev-vdW-DF2_zero_point_change_to_the_top_eV": -0.17, "rev-vdW-DF2_prefactor_over_the_top_at_300_°C_per_s": "2.5e+12", "log10_rate_constant_per_s": {"rev-vdW-DF2": [7.9, 8.7, 9.3], "r²SCAN+rVV10": [6.9, 7.9, 8.6], "optB88-vdW": [7.5, 8.4, 9.0], "RPBE": [7.0, 8.0, 8.7], "range": [1.0, 0.8, 0.7], "range_without_RPBE": [1.0, 0.8, 0.7]}}, "backward": {"rev-vdW-DF2_zero_point_change_to_the_top_eV": -0.02, "rev-vdW-DF2_prefactor_over_the_top_at_300_°C_per_s": "1.4e+13", "log10_rate_constant_per_s": {"rev-vdW-DF2": [7.2, 8.2, 9.0], "r²SCAN+rVV10": [6.9, 8.0, 8.8], "optB88-vdW": [6.5, 7.7, 8.5], "RPBE": [9.3, 10.0, 10.5], "range": [2.8, 2.3, 2.0], "range_without_RPBE": [0.7, 0.5, 0.5]}}}, "in_rev-vdW-DF2": {"apart": {"CH2OH*": "C to 1 Al; O to 1 Al", "HCHO*": "C to 2 Al and 1 Ta; O to 2 Al", "H*": "H to 2 Al"}, "along_the_path": {"before": {"eV_against_the_top_on_the_structures_mesh": -0.54, "parting_O4–H5_Å": 0.98, "bonded": "C to 1 Al; O to 1 Al"}, "top": {"eV_against_the_top_on_the_structures_mesh": 0.0, "parting_O4–H5_Å": 1.33, "bonded": "C to 1 Al; O to 1 Al; H to 1 Al and 1 Ta"}, "after": {"eV_against_the_top_on_the_structures_mesh": -0.88, "parting_O4–H5_Å": 2.38, "bonded": "C to 1 Al; O to 1 Al; H to 2 Al and 1 Ta"}}, "at_the_top": {"bonds_to_the_slab_Å": {"C1–Al(s)": [2.04], "O4–Al(s)": [1.87], "H5–Al(s)": [1.93], "H5–Ta(s)": [2.21]}, "own_bonds_Å": {"C1–H2": 1.1, "C1–H3": 1.1, "C1–O4": 1.46}, "bader_charge_e": -1.39, "bader_charges_e": {"C1": -0.21, "H2": 0.0, "H3": 0.01, "O4": -1.17, "H5": -0.02}, "work_function_eV": {"clean": 4.01, "with_it": 4.2}, "d_band_centre_of_the_bonded_atoms_when_clean_eV": 0.47, "largest_move_of_a_slab_atom_Å": 0.22, "wavenumbers_cm-1": "1256i 135 194 262 432 478 608 877 950 1103 1135 1175 1410 2919 2975", "structure_Å": "C1 0.00 0.00 2.00; H2 -0.22 -1.03 2.33; H3 0.52 0.53 2.81; O4 -1.27 0.68 1.74; H5 -0.91 1.56 0.80; Al(s) 0.96 0.03 0.20; Al(s) -1.94 0.08 0.10; Ta(s) -0.50 2.22 -1.27"}}, "notes_on_the_results": {"doubts": ["The minimum just after the top lies 0.28 eV below the products apart, so the way back from there is that much higher."]}, "run_times": ["a search for a fragment's poses with the learned potential PET-MAD (89 atoms): 456 s on 16 vCPUs (Intel Xeon).", "a search for a step's saddles with the learned potential PET-MAD (89 atoms): 587 s on 16 vCPUs (Intel Xeon).", "rev-vdW-DF2 search for a saddle and its ends in our DFT code, with the learned potential PET-MAD choosing the steps (89 atoms): 531 s on 16 vCPUs (AMD EPYC).", "rev-vdW-DF2 relaxation of a slab in our DFT code (84 atoms): 35 s on 16 vCPUs (AMD EPYC).", "rev-vdW-DF2 single point on a slab in our DFT code, with a search for lower electronic states, 3 runs (84 to 89 atoms): 18 to 423 s each on 16 vCPUs (AMD EPYC, Intel Xeon).", "r²SCAN+rVV10 single point on a slab in our DFT code, with a search for lower electronic states, 2 runs (84 to 89 atoms): 126 to 390 s each on 16 vCPUs (AMD EPYC, Intel Xeon).", "optB88-vdW single point on a slab in our DFT code, with a search for lower electronic states, 2 runs (84 to 89 atoms): 29 to 123 s each on 16 vCPUs (AMD EPYC, Intel Xeon).", "RPBE single point on a slab in our DFT code, with a search for lower electronic states, 2 runs (84 to 89 atoms): 28 to 42 s each on 16 vCPUs (AMD EPYC).", "searches for saddles and their ends with a learned potential, and not DFT (89 atoms): 24 s on one shared H100.", "rev-vdW-DF2 force constants of an adsorbate by finite differences in our DFT code (89 atoms): 1,700 s on 16 vCPUs (Intel Xeon)."]}